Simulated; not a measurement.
{"formula": "V2PdPt5", "space_group": "Pbam", "property": "orbital make-up of the electronic states", "method": {"name": "r²SCAN, with Löwdin's projections of the states", "program": "our DFT code", "known_error": "In our tests on 61 crystals, our DFT code and VASP agreed within 0.05 eV on a centre and 1 point on a share nine times in ten, but another choice of orbitals often changes a share by 10 to 60% of itself, and typically moves a centre by 0.1 eV, or by 0.3 for an early metal's d and 0.7 for a metal's p."}, "notes": ["Our DFT code projects the states on free atoms' orbitals, made orthogonal by Löwdin's method, and our own script averages over energy, so counts and shares are approximate.", "A shell's centre is the mean energy of the middle 80% of its filled states, over all its element's atoms, and its marks are the means around their 10% and 90% points. Its count includes its share of the bonds, so a formally empty shell has one too.", "Energies are from the Fermi level, and states are counted down to −12 eV, or −17 for V 3d. A shell may have gaps between its marks, so its centre is a mean and needn't be a level. Weight in a distant band can pull a mark far out, and the centre too.", "Densities of states are of both spins, and are converged to about 5%, except beside narrow peaks and in dips. Those at the Fermi level are averaged over about 0.1 eV, so beside a steep edge they take in its tail.", "The rest of the states lies in shells that aren't named, such as most elements' outer s, or in no orbital, as between the atoms. Most metals' empty p shells aren't projected on, so their neighbours' counts and shares take in part of that weight.", "These states are calculated without spin–orbit coupling, which would split Pt 5d.", "The remaining notes are on the crystal's structure and ground state.", "r²SCAN can give a metal moments that are too large, or that the real one lacks, and can choose the wrong order."], "values": {"filled_shells": {"V 3d": {"electrons_per_atom": 3.7, "centre_eV": -2.11, "lower_mark_eV": -5.5, "upper_mark_eV": -0.2}, "Pd 4d": {"electrons_per_atom": 9.2, "centre_eV": -3.42, "lower_mark_eV": -5.7, "upper_mark_eV": -1.2}, "Pt 5d": {"electrons_per_atom": 8.9, "centre_eV": -3.81, "lower_mark_eV": -6.1, "upper_mark_eV": -1.2}}, "states_at_the_fermi_level_per_eV_per_atom": 0.91, "mean_states_per_eV_per_atom_in_ranges_from_the_fermi_level": {"−1.5 to 0 eV": 0.89, "−0.3 to 0 eV": 0.98, "0 to 0.3 eV": 0.8, "0 to 1.5 eV": 0.82}, "shares_at_the_fermi_level_percent": {"Pt 5d": 46, "V 3d": 41, "Pd 4d": 8, "the rest": 4}, "states_at_the_fermi_level_per_eV_per_atom_of_its_element": {"V 3d": 1.51, "Pd 4d": 0.61, "Pt 5d": 0.67}}, "structure": {"cell": {"a": 5.505, "b": 11.012, "c": 3.896}, "sites": [["V", "4g", 0.2485, 0.3746, 0], ["Pd", "2b", 0, 0, 0.5], ["Pt", "2d", 0, 0.5, 0.5], ["Pt", "4g", 0.2506, 0.1246, 0], ["Pt", "4h", 0.0008, 0.2502, 0.5]], "relaxed_in": "r²SCAN", "starting_structure": "a calculated one from the Alexandria database"}, "ground_state": {"method": "r²SCAN", "program": "our DFT code", "energy_above_hull_meV_per_atom": 7, "magnetic_order": "ferromagnetic"}, "notes_on_the_results": {"notes": ["Within 1.5 eV of the Fermi level the density of states, per eV and atom and averaged over about 0.1 eV, is highest (1.22) at +1.45 eV. Within 1.5 eV of the Fermi level it is lowest (0.58) at +0.55 eV."]}, "run_times": {"this_property": ["Our DFT code, r²SCAN single point with density of states (16 atoms, 252 k-points, 1,224-point k-mesh for the density of states, spin-polarised): 5.0 min on 16 vCPUs (Intel Xeon)."]}}